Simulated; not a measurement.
{"formula": "La8InBi5", "space_group": "I-4", "property": "relaxed structure and formation energy", "method": {"name": "r²SCAN+rVV10", "program": "our DFT code", "known_error": "On compounds with a large volume per atom in our tests, it missed measured formation enthalpies by 0.06 eV per atom and volumes by 1.7% on average. Its competing phases and elements may have used any of our builds. Put on one zero, their energies agreed within 0.13 meV per atom in nine of ten, but about one magnetic run in fifty ended in another state."}, "notes": ["A learned potential took the relaxation's first steps, and DFT finished it. No distortion of lower symmetry was looked for, except any that an order of spins or orbitals brings, so the crystal may be unstable against one.", "The values with spin–orbit coupling rest on a further run, with no atom moved and the spins started along c. All the others leave it out. In our tests on six compounds, our DFT code and VASP differed by 0.01 eV per atom on average in the coupling's effect on the formation energy.", "The hull is built from a list of measured and predicted phases of these elements, in the same method. Most of those were relaxed by a learned potential and then loosely by DFT, which in a few left the potential's cell as it was.", "Without spin–orbit coupling, which lowers free atoms of Tl, Pb, Bi and Po, the cohesive energy is too high.", "The states at the Fermi level are averaged over about 0.1 eV.", "A label such as La1 counts that element's sites, in the structure's order.", "The formation energy is relative to double hcp La, fcc In and rhombohedral Bi.", "Our list of phases has no other structure of this formula, so none was compared."], "caution": "Some of these results are doubtful; see the notes after them.", "values": {"formation_energy_eV_per_atom": -1.033, "energy_above_hull_meV_per_atom": 20, "cohesive_energy_eV_per_atom": 4.55, "band_gap_eV": 0.0, "states_at_fermi_level_per_eV_per_atom": 0.79, "unenhanced_sommerfeld_coefficient_mJ_per_K2_per_mol_of_atoms": 1.85, "density_g_per_cm3": 7.89, "volume_Å3_per_atom": 34.14, "magnetic_order": "ferromagnetic", "kind_of_order_is_decided_in_this_method": true, "net_moment_μB_per_formula_unit": 3.63, "formation_energy_with_spin_orbit_eV_per_atom": -1.019, "band_gap_with_spin_orbit_eV": 0.0, "states_at_fermi_level_with_spin_orbit_per_eV_per_atom": 0.74, "dimensions_of_bonding": 3, "is_polar": false, "nearest_neighbours_Å": {"La–In": 3.23, "La–Bi": 3.27}, "neighbours": {"La1": "1 In at 3.23 Å, 5 Bi at 3.27 to 3.57 Å and 3 La (1 at 3.77, 1 at 3.82 and 1 at 3.86 Å)", "La2": "5 Bi at 3.28 to 3.55 Å, 1 In at 3.53 Å and 3 La (1 at 3.76, 1 at 3.77 and 1 at 3.82 Å)", "In": "8 La (4 at 3.23 and 4 at 3.53 Å)", "Bi1": "8 La (4 at 3.28 and 4 at 3.57 Å)", "Bi2": "8 La at 3.27 to 3.57 Å"}, "lowest_mixture_of_other_formulas": [{"formula": "La2Bi", "space_group": "I4/mmm", "share_of_atoms": 0.429, "formation_energy_eV_per_atom": -0.93, "structure_is_from": "the Materials Project"}, {"formula": "LaBi", "space_group": "Fm-3m", "share_of_atoms": 0.429, "formation_energy_eV_per_atom": -1.305, "structure_is_from": "the Materials Project"}, {"formula": "LaIn", "space_group": "I4/mmm", "share_of_atoms": 0.143, "formation_energy_eV_per_atom": -0.664, "structure_is_from": "our own calculations"}], "energy_above_that_mixture_meV_per_atom": 20}, "structure": {"cell": {"a": 9.833, "c": 9.887}, "sites": [["La", "8g", 0.0698, 0.3168, 0.9462], ["La", "8g", 0.0706, 0.1779, 0.3015], ["In", "2a", 0, 0, 0], ["Bi", "2c", 0, 0.5, 0.25], ["Bi", "8g", 0.1236, 0.25, 0.6238]], "relaxed_in": "r²SCAN+rVV10", "before_relaxation": {"source": "a calculated one from the Alexandria database", "space_group": "I-4", "cell": {"a": 9.867, "c": 9.912}, "sites": [["La", "8g", 0.0697, 0.3201, 0.946], ["La", "8g", 0.0723, 0.1777, 0.3012], ["In", "2a", 0, 0, 0], ["Bi", "2c", 0, 0.5, 0.25], ["Bi", "8g", 0.124, 0.2489, 0.6239]]}}, "notes_on_the_results": {"notes": ["The relaxed crystal is itself among the listed phases, one from Alexandria.", "DFT often gives a metal weak moments that the real one lacks, so this one's may not be real."]}, "run_times": {"relaxation_and_ground_state": ["The learned potential PET-MAD, first guess at the structure, which DFT may not use (14 atoms): 11 s on 4 vCPUs (AMD EPYC).", "Our DFT code, r²SCAN+rVV10 single point (14 atoms, 3×3×3 k-mesh, spin-polarised): 37 s on 4 vCPUs (AMD EPYC).", "Our DFT code, r²SCAN+rVV10 single point, 12 runs: from 9 s (14 atoms, 96 k-points, light settings) to 2.3 min (14 atoms, 96 k-points, spin-polarised, light settings) on 16 vCPUs (AMD EPYC), summing to 11 min.", "Our DFT code, r²SCAN+rVV10 relaxation, 2 runs (14 atoms, 4 steps): 34 s (192 k-points) and 48 s (96 k-points, spin-polarised) on 16 vCPUs (AMD EPYC).", "Our DFT code, r²SCAN+rVV10 single point with band energies, 5 runs (14 atoms, 192 k-points, spin-polarised): from 38 s (bands at 10 k-points) to 1.7 min (bands at 89 k-points) on 16 vCPUs (AMD EPYC), summing to 5.4 min.", "Our DFT code, r²SCAN+rVV10 single point with density of states (14 atoms, 45 k-points, 360-point k-mesh for the density of states, spin-polarised): 43 s on 16 vCPUs (AMD EPYC).", "Our DFT code, r²SCAN+rVV10+SOC single point with density of states (14 atoms, 45 k-points, 360-point k-mesh for the density of states): 2.6 min on 16 vCPUs (AMD EPYC).", "Together these used 5.6 vCPU-hours."]}}